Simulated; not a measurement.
{"formula": "Sn3O4", "space_group": "P2_1/c", "property": "core-level binding energy in X-ray photoemission", "of": {"line": "Sn 3d5/2"}, "method": {"name": "HSE06 without the valence electrons' spin–orbit coupling, with a core electron taken out of one atom in a supercell of 56 atoms, and the valence electrons relaxed (ΔSCF)", "program": "dft", "known_error": "In our tests without moments, this calculation in HSE06 put 15 measured lines of elements past Ti too low by 0.4 to 2.8 eV, so only differences between one element's crystals should be set against measurements."}, "notes": ["The hole leaves the supercell charged. The DFT code adds 0.38 eV for its periodic images, with the electrons' permittivity of 5.2 to 5.8 that it gives in r²SCAN.", "Counted from the valence band's top, an energy tells as much of that top as of the atom's charge, and a spectrum that is counted from the Fermi level would lie higher.", "The sites of Sn are numbered as the structure lists them, and a value without a site is the mean over its atoms.", "The energies are the calculation's own, with no measured line to set their scale. In the supercell, the DFT code's search for a lower state of the electrons was off. Satellites, vibrations and surfaces are left out.", "The remaining notes are on the crystal's structure and ground state.", "The gap in r²SCAN+rVV10 is typically 20 to 30% too narrow, by our tests."], "structure": {"cell": {"a": 8.142, "b": 4.843, "c": 5.751, "beta": 94.85}, "sites": [["Sn", "2a", 0, 0, 0], ["Sn", "4e", 0.3263, 0.0018, 0.7091], ["O", "4e", 0.0966, 0.1976, 0.7246], ["O", "4e", 0.2313, 0.6803, 0.5027]], "relaxed_in": "r²SCAN+rVV10", "starting_structure": "a calculated one from the Materials Cloud three-dimensional crystals database, as copied in the data set Massive Atomic Diversity"}, "values": {"binding_energy_from_the_valence_band_top_eV": 482.35, "binding_energy_from_the_valence_band_top_by_site_eV": {"Sn1": 482.53, "Sn2": 482.27}, "counted_from": "the valence band's top"}, "ground_state": {"method": "r²SCAN+rVV10", "program": "dft", "energy_above_hull_meV_per_atom": 25, "magnetic_order": "none"}, "notes_on_the_results": {"notes": ["The same calculation in plain r²SCAN gives a mean of 485.07 eV. Part of that difference is the core's own, and alike in all of the element's crystals."]}, "run_times": {"this_property": ["HSE06 single point (14 atoms, 36 k-points): 37 s on 16 vCPUs (AMD EPYC).", "r²SCAN DFPT permittivity and Born charges with their ground state (14 atoms, 80 k-points, 384-point k-mesh for the field's response in a reduced basis): 6.2 min on 16 vCPUs (Intel Xeon).", "pydefect, image-charge correction: 3 s on 4 vCPUs (AMD EPYC).", "HSE06 ΔSCF core-level binding energy from a ground state and a spin-polarised core-hole run, 2 runs (56 atoms, 9 k-points): 12 to 15 min each on 32 vCPUs (AMD EPYC).", "r²SCAN+rVV10 single point (14 atoms, 36 k-points): 19 s on 4 vCPUs (AMD EPYC).", "r²SCAN single point (14 atoms, 36 k-points): 10 s on 4 vCPUs (AMD EPYC).", "r²SCAN ΔSCF core-level binding energy from a ground state and a spin-polarised core-hole run, 2 runs (56 atoms, 9 k-points): 28 to 51 s each on 16 vCPUs (AMD EPYC).", "Together these used 17 vCPU-hours."]}}